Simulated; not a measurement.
{"formula": "La5Si3O13", "space_group": "P6_3/m", "property": "a calculation that gave no result", "of": {"calculation": "the electrons' response", "settings": {"functional": "hse06"}}, "method": {"name": "the electrons' response in HSE06, for the crystal as relaxed in r²SCAN", "program": "dft"}, "notes": ["The remaining notes are on the crystal's structure and ground state.", "r²SCAN can choose the wrong magnetic order, or give one to a crystal that really has none."], "caution": "The crystal's structure or ground state is in some doubt; see the notes after the results.", "structure": {"cell": {"a": 9.787, "c": 7.215}, "sites": [["La", "4f", "1/3", "2/3", 0.0085], ["La", "6h", 0.0118, 0.2435, 0.25], ["Si", "6h", 0.4, 0.3676, 0.25], ["O", "2a", 0, 0, 0.25], ["O", "6h", 0.1585, 0.6822, 0.25], ["O", "6h", 0.5298, 0.122, 0.25], ["O", "12i", 0.093, 0.344, 0.5693]], "relaxed_in": "r²SCAN", "starting_structure": "a calculated one from the Materials Project"}, "ground_state": {"method": "r²SCAN", "program": "dft", "energy_above_hull_meV_per_atom": 49, "magnetic_order": "antiferromagnetic"}, "notes_on_the_results": {"notes": ["It was stopped before it finished.", "The remaining notes are on the crystal's structure and ground state.", "In r²SCAN, a gap as narrow as this crystal's is often half the real one, or less."]}, "run_times": {"this_calculation": ["HSE06 single point (42 atoms, 3×3×3 k-mesh, spin-polarised): 3.5 min on 16 vCPUs (AMD EPYC).", "HSE06 DFPT permittivity and Born charges with their ground state, unfinished (42 atoms, 3×3×3 k-mesh, spin-polarised): 10 h on 32 vCPUs (AMD EPYC).", "Together these used 321 vCPU-hours."]}}